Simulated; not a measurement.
{"material": "A free film of rock salt (Fm-3m) MgO with (110) faces, 10 layers of cations thick, in a 2×2 cell, at its crystal's own lattice, with 5 × (H2O taken up) on each face of the cell", "series": ["A free film of rock salt (Fm-3m) MgO with (110) faces, 10 layers of cations thick, in a 2×2 cell, at its crystal's own lattice, with n × (H2O taken up) on each face of the cell. What changes is the number n.", "A free film of rock salt (Fm-3m) MgO with (110) faces, 10 layers of cations thick, in a 2×2 cell, at its crystal's own lattice, with both faces ended alike. What changes is the ending.", "A free film of a compound in the phase rock salt (Fm-3m) with (110) faces, 10 layers of cations thick, in a 2×2 cell, at its crystal's own lattice, with 5 × (H2O taken up) on each face of the cell. What changes is the compound."], "method": "Plane-wave PAW DFT in VASP 6.6.1, with static nuclei and a 600 eV cutoff, on a neutral periodic film of Mg40O50H20 with 14 Å of vacuum and a dipole correction. It was cut from the crystal's r²SCAN+rVV10 structure (indexed on a cell of 4.187, 4.187 and 4.187 Å at 90.0°, 90.0° and 90.0°), with a face of 5.921 × 8.374 Å at 90.0°. Energies are on a 3×1 k-mesh that is shifted off Γ. Levels are on a 3×2 one with Γ, which can miss a band's edge, and so are HSE06's energies, as differences from r²SCAN+rVV10's. One-shot HSE06 is HSE06's energy and levels on r²SCAN+rVV10's orbitals, without self-consistency. There is no vibrational energy, substrate or electrode. The learned potential PET-MAD, with an electrostatic term of ours, relaxed 813 arrangements of a face on 1 cut of the crystal, with the inside held, and then 48 whole films. It also relaxed 4 starts made from the forms that like films take at another thickness or strain, in a smaller cell or in a like compound. With steps from PET-MAD, r²SCAN+rVV10 relaxed 3 structures, and this is the lowest that keeps the phase. The others ended +0.18 and +0.36 eV from it. No larger cell was searched, and no other phase unless this film or a like one fell into it. Its cations were cut only as they can be in the face's smallest cell. Every atom was free, with no symmetry. The other functionals' values are single points on that structure and on its crystal's. By our own marks, a film keeps its phase if at most a twentieth of its middle layers' bonds break, as few are new, and as vectors they lie within 0.35 Å of the crystal's on average. A bond that moves by over 1.2 Å counts as broken.", "known_errors": ["r²SCAN+rVV10's adsorption energies of water, with no vibrations, against 10 heats measured on oxides' powders: 39% off on average (our mark is 25%), and 10 are too large in size; the changes between them are 59% off (mark 50%), and 26 of 33 go the right way. This missed our marks.", "r²SCAN+rVV10's adsorption energies of water and ammonia, with no vibrations, against 6 from thermal desorption off single faces of TiO2 and MgO: 24% off on average (our mark is 25%), and 5 are too large in size; the changes between them are 40% off (mark 50%), and 6 of 6 go the right way. This met our marks.", "r²SCAN+rVV10's surface energies with water, against 7 measured on powders: 62% off on average (our mark is 25%), and 0 are too large in size; the changes between them are 92% off (mark 50%), and 13 of 17 go the right way. This missed our marks.", "The crystals' ionisation energies in HSE06, one-shot or self-consistent, against 9 from photoemission on oxides and GaN: 7% off on average (our mark is 10%), and 3 are too large in size; the changes between them are 71% off (mark 50%), and 24 of 27 go the right way. This missed our marks.", "A search with twice the effort, from another seed, found a lower form, by over 0.02 J/m², in 3 of 34 films with an ending or moved ions that keep their phase. The largest gain was 0.09 J/m², or 8% of their mean surface energy.", "The records give the forms so found, but a film with no such start may have missed as much.", "With hydrogen on the faces, the levels depend on which of several nearly tied arrangements is lowest. In 33 of our first 94 watered films with several forms, those within 0.1 eV of each other differed by over 0.5 eV in the vacuum's step, and by up to 1.9 eV, or 30% of an ionisation energy.", "In PBEsol, Quantum ESPRESSO's energies for each area differ from VASP's by 1.1% on average, in 82 of our bare films.", "On average over the 12 of our bare MgO films that had both, one-shot HSE06 differs from self-consistent HSE06 by 0.3% in the energy for each area, +0.18 eV (+3.1%) in the ionisation energy and +0.05 eV (+1.3%) in the gap."], "doubts": ["Some of these results are doubtful; see the notes after them."], "thickness_at_the_crystal's_density_nm": 1.48, "r²SCAN+rVV10_phase": "Of the 144 bonds that its middle has as cut, it has broken 0, and it has made 0 new. As vectors they lie 0.01 Å from the crystal's. The coordination there is 6.0. So it keeps its phase.", "energies": {"about": "The film's energy over that of its crystal and the gases, for the area of its two faces, so it's their mean. The cell takes up 10 H2O, as free molecules at 0 K.", "surface_energy_J_per_m2": {"r²SCAN+rVV10": -0.68, "r²SCAN": -0.664, "PBEsol": -0.607, "LDA": -1.038, "one-shot HSE06": -0.481}, "the_compound's_usual_phase": "rock salt (Fm-3m)", "the_film's_energy_over_that_phase's_crystal_and_the_gases_meV_per_cation": {"r²SCAN+rVV10": -105.3, "r²SCAN": -102.7, "PBEsol": -94.0, "LDA": -160.6, "one-shot HSE06": -74.5}, "coverage": "10.08 × (H2O taken up) per nm²", "energy_of_the_change_from_the_bare_film_eV": {"for": "each (H2O taken up)", "r²SCAN+rVV10": -2.095, "r²SCAN": -1.969, "PBEsol": -1.839, "LDA": -2.221, "one-shot HSE06": -1.79, "methods_agree_on_the_sign": "yes"}}, "r²SCAN+rVV10_stress": {"about": "The film's stress beyond its crystal's, as the mean of its two faces. It's positive where a face would shrink, and x is along the cell's first axis.", "surface_stress_N_per_m": {"xx": -2.92, "yy": -1.75, "xy": 0.0}}, "levels_eV": {"the_top's_vacuum_over_the_bottom's": {"r²SCAN+rVV10": 0.0, "r²SCAN": 0.0, "PBEsol": 0.0, "LDA": 0.0}, "about_the_edges": "Against the vacuum beside each face. The film's own edges are its last filled and first empty levels, wherever in the film they lie. The crystal's edges are those of the bulk, placed by the mean potential at the middle layers' cations, so they leave out surface states and confinement.", "the_film's_own_edges": {"r²SCAN+rVV10": {"top": {"ionisation_energy": 6.7, "electron_affinity": 1.45}, "bottom": {"ionisation_energy": 6.7, "electron_affinity": 1.45}, "gap": 5.25}, "one-shot HSE06": {"top": {"ionisation_energy": 7.5, "electron_affinity": 1.35}, "bottom": {"ionisation_energy": 7.5, "electron_affinity": 1.35}, "gap": 6.15}}, "the_crystal's_edges": {"r²SCAN+rVV10": {"top": {"ionisation_energy": 6.71, "electron_affinity": 0.96}, "bottom": {"ionisation_energy": 6.71, "electron_affinity": 0.96}, "gap": 5.75}, "one-shot HSE06": {"top": {"ionisation_energy": 7.49, "electron_affinity": 0.89}, "bottom": {"ionisation_energy": 7.49, "electron_affinity": 0.89}, "gap": 6.6}}, "change_in_the_crystal's_ionisation_energy_from_the_bare_film_as_the_faces'_mean": {"r²SCAN+rVV10": 0.9, "one-shot HSE06": 0.9, "methods_agree_on_the_sign": "yes"}}, "r²SCAN+rVV10_structure": {"about": "Coordinations are Hoppe's effective ones, with their weighted bond lengths. An anion's charge is Bader's, with its hydrogens'. A face's anions are those down to 1.2 Å under its outer layer of cations.", "space_group_within_0.05_A": "P-1", "its_cut_leaves_two_like_faces": true, "the_crystal": {"coordination": 6.0, "bond_A": 2.093, "bader_charge_e": 1.67, "anions": ["4 O on 6 cations at 2.09 Å, -1.67 e"]}, "layers_of_cations_from_the_top": {"coordination": [5.8, 6.0, 6.0, 6.0, 6.0, 6.0, 6.0, 6.0, 6.0, 5.8], "bond_A": [2.063, 2.066, 2.092, 2.094, 2.094, 2.094, 2.094, 2.092, 2.066, 2.063], "bader_charge_e": [1.68, 1.67, 1.67, 1.67, 1.67, 1.67, 1.67, 1.67, 1.67, 1.68]}, "spacings_between_them_A": [1.552, 1.453, 1.492, 1.476, 1.485, 1.476, 1.492, 1.453, 1.552], "their_changes_from_the_crystal's_percent": [4.9, -1.9, 0.8, -0.3, 0.3, -0.3, 0.8, -1.9, 4.9], "each_face's_anions_and_any_foreign_ones_inside": {"top": ["4 OH on 2 cations at 1.99 Å, -0.82 e", "4 OH on 4 cations at 2.07 Å, -0.86 e", "1 OH2 on 0 cations, -0.04 e"], "bottom": ["4 OH on 2 cations at 1.99 Å, -0.82 e", "4 OH on 4 cations at 2.07 Å, -0.86 e", "1 OH2 on 0 cations, -0.04 e"]}, "cell_A": [[5.921, 0.0, 0.0], [0.0, 8.374, 0.0], [0.0, 0.0, 32.5]], "fractional_positions": {"O": "0.4781 0.7498 0.7848; 0.2440 0.5126 0.7481; 0.2439 0.9871 0.7481; 0.7466 0.0309 0.7461; 0.7466 0.4688 0.7461; 0.0040 0.7499 0.7025; 0.5041 0.7498 0.7020; 0.9946 0.2498 0.7014; 0.5016 0.2498 0.7013; 0.2496 0.4993 0.6596; 0.2496 0.0004 0.6596; 0.7501 0.5008 0.6590; 0.7501 0.9989 0.6590; 0.0009 0.7499 0.6143; 0.4999 0.7499 0.6140; 0.0005 0.2499 0.6139; 0.4990 0.2499 0.6138; 0.2501 0.5000 0.5684; 0.2501 0.9997 0.5684; 0.7502 0.4999 0.5683; 0.7502 0.9998 0.5683; 0.0002 0.7499 0.5229; 0.5001 0.7499 0.5228; 0.5001 0.2499 0.5228; 0.0002 0.2498 0.5228; 0.2502 0.4999 0.4773; 0.7503 0.4999 0.4773; 0.7502 0.9999 0.4772; 0.2502 0.9998 0.4772; 0.5002 0.7499 0.4317; 0.5002 0.2499 0.4317; 0.0003 0.7500 0.4316; 0.0003 0.2497 0.4316; 0.7513 0.4999 0.3862; 0.2499 0.4999 0.3862; 0.7504 0.9999 0.3860; 0.2495 0.9999 0.3857; 0.5002 0.7508 0.3410; 0.5002 0.2489 0.3410; 0.0008 0.7493 0.3404; 0.0007 0.2505 0.3404; 0.7487 0.4998 0.2987; 0.2557 0.4998 0.2986; 0.7462 0.9998 0.2980; 0.2463 0.9998 0.2975; 0.5037 0.2808 0.2539; 0.5037 0.7186 0.2539; 0.0064 0.7626 0.2519; 0.0064 0.2369 0.2519; 0.7721 0.9996 0.2152", "H": "0.3797 0.6580 0.7787; 0.3797 0.8417 0.7787; 0.7419 0.9739 0.7717; 0.7420 0.5257 0.7717; 0.2288 0.0675 0.7690; 0.2288 0.4322 0.7689; 0.5208 0.7498 0.7325; 0.0435 0.7499 0.7313; 0.5603 0.2498 0.7292; 0.9326 0.2499 0.7291; 0.3178 0.4999 0.2709; 0.6901 0.4999 0.2708; 0.2067 0.9999 0.2687; 0.7295 0.9998 0.2675; 0.0215 0.6822 0.2311; 0.0215 0.3173 0.2310; 0.5083 0.2238 0.2283; 0.5084 0.7755 0.2283; 0.8706 0.9078 0.2213; 0.8705 0.0915 0.2213", "Mg": "0.4957 0.4992 0.7067; 0.4957 0.0005 0.7067; 0.9960 0.0005 0.7065; 0.9961 0.4992 0.7065; 0.2488 0.2499 0.6594; 0.7506 0.7499 0.6592; 0.2527 0.7499 0.6591; 0.7489 0.2499 0.6577; 0.5001 0.5001 0.6142; 0.0002 0.5002 0.6142; 0.0002 0.9995 0.6142; 0.5001 0.9996 0.6142; 0.7501 0.7499 0.5684; 0.2502 0.7499 0.5683; 0.2500 0.2499 0.5683; 0.7501 0.2498 0.5681; 0.5002 0.5000 0.5229; 0.0002 0.4999 0.5229; 0.0002 0.9998 0.5228; 0.5002 0.9998 0.5228; 0.7502 0.7500 0.4772; 0.2502 0.7499 0.4772; 0.2502 0.2498 0.4772; 0.7502 0.2498 0.4771; 0.5003 0.4999 0.4320; 0.0003 0.4999 0.4317; 0.0001 0.9999 0.4317; 0.5002 0.9999 0.4316; 0.2502 0.7502 0.3859; 0.7503 0.7501 0.3859; 0.2501 0.2496 0.3858; 0.7503 0.2496 0.3858; 0.5014 0.4999 0.3423; 0.9976 0.9999 0.3409; 0.4998 0.9999 0.3408; 0.0015 0.4999 0.3406; 0.2543 0.7492 0.2935; 0.2542 0.2505 0.2935; 0.7546 0.7492 0.2933; 0.7546 0.2505 0.2933"}}, "notes_on_the_results": {"doubts": ["Some of its molecules are on no cation, and can turn at little cost, so its levels and the vacuum's step are those of just one of many nearly tied arrangements."]}, "run_times": ["a search of the faces with the learned potential PET-MAD, 5 runs (20 to 110 atoms): 69 to 1,293 s each on 16 vCPUs (AMD EPYC).", "relaxations with the learned potential PET-MAD, 2 runs (110 atoms): 40 to 56 s each on 8 vCPUs (AMD EPYC, Intel Xeon).", "a film's PBEsol single point in Quantum ESPRESSO (20 atoms): 116 s on 16 vCPUs (AMD EPYC).", "a crystal's PBEsol single point in Quantum ESPRESSO (2 atoms): 17 s on 8 vCPUs (AMD EPYC)."]}